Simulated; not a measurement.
{"formula": "MgNiSb", "space_group": "Pnma", "property": "Bader charges", "method": {"name": "r²SCAN, with Bader's analysis of the density", "program": "our DFT code", "known_error": "In our tests on over 100 crystals, our DFT code's and VASP's mean charges of an element differed by 0.01 e in the median, and by about 0.3 e at most, in perchlorates, where our DFT code's match a calculation with all the electrons."}, "notes": ["A Bader charge is not an oxidation state: in a salt it's usually smaller, and in an alloy it also counts how the atoms share the space.", "Our own script averages the atoms' charges, and gives any maximum of the density on a bond between two like atoms of a non-metal or metalloid to those atoms.", "Electrons between the atoms, as in an electride, count as an atom's unless the density has a maximum there.", "The values leave out spin–orbit coupling."], "structure": {"cell": {"a": 7.421, "b": 4.188, "c": 7.015}, "sites": [["Mg", "4c", 0.0045, 0.25, 0.2099], ["Ni", "4c", 0.3968, 0.25, 0.9327], ["Sb", "4c", 0.2395, 0.25, 0.5962]], "relaxed_in": "r²SCAN", "starting_structure": "a calculated one from the Open Quantum Materials Database"}, "values": {"mean_charges_e": {"Mg": 1.59, "Ni": -0.56, "Sb": -1.03}, "mean_basin_volumes_Å3": {"Mg": 6.4, "Ni": 16.1, "Sb": 32.0}}, "ground_state": {"method": "r²SCAN", "program": "our DFT code", "energy_above_hull_meV_per_atom": 108, "magnetic_order": "none"}, "notes_on_the_results": {"notes": ["The remaining notes are on the crystal's structure and ground state.", "The crystal lies 108 meV per atom above another structure of this formula, one from the Materials Project in space group F-43m."]}, "run_times": {"this_property": ["Our DFT code, r²SCAN single point with Bader charges (12 atoms, 400 k-points): 88 s on 4 vCPUs (Intel Xeon)."]}}